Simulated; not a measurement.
{"series": "The resistivity of foreign atoms on the Zr site of Al3Zr (L12)", "what_changes": "the foreign element", "about": "These values are gathered from the members' own records, and the series may have further members that aren't given here. A pair of members is compared in the methods that have both. The methods disagree on it if two put it in opposite orders, each by more than any stated margin, and it's otherwise too close to tell if one is within that margin. Signs are counted likewise. A percentage is null where the mean size is within the margin. Agreement between methods doesn't show that they're right.", "quantities": [{"quantity": "the added resistivity in the dilute limit, in µΩ·cm per at.%, as a mean over directions", "methods_and_checks": ["The cold residual resistivity of a lone relaxed defect, by plane-wave PAW DFT, with no spin–orbit coupling. This method passed its lab check on elemental metals. The main method differed from the measured residual resistivities of 67 solutes and vacancies, in 12 elemental metals, by 30% on average, where our limit for passing is 35%. The 6 vacancies were off by a factor of 1.6 on average (5 too high), and the 12 solutes in cobalt by a factor of 1.6 on average (11 too low). The worst was a magnetic solute, too low by a factor of 4.9 in r²SCAN, but within a quarter in three other functionals. The main method differed from 6 less certain values, among them Ru's only two, by a factor of 2.3 on average. We found no measurement for Rh, Ir or a compound."], "members": [{"member": "C beside a vacancy on the Zr site", "r²SCAN": 19.0, "PBEsol": 18.2, "RPBE": 18.3, "LAK": 19.2}, {"member": "N bound to a vacancy on the Zr site", "r²SCAN": 20.5, "PBEsol": 19.7, "RPBE": 19.9, "LAK": 20.5}, {"member": "O bound to a vacancy on the Zr site", "r²SCAN": 18.4, "PBEsol": 17.9, "RPBE": 17.8, "LAK": 18.3}, {"member": "Cl", "r²SCAN": 9.77, "PBEsol": 9.18, "RPBE": 9.32, "LAK": 10.0}], "agreement": {"margin": 0.1, "all methods": {"on_each_member's_sign": {"agree": 4, "disagree": 0}, "on_each_pair's_order": {"agree": 6, "disagree": 0}}, "PBEsol against r²SCAN": {"on_each_member's_sign": {"agree": 4, "disagree": 0}, "on_each_pair's_order": {"agree": 6, "disagree": 0}, "mean_difference": -0.673, "mean_absolute_difference_as_percent_of_the_mean_size": 4.0, "mean_absolute_difference_in_changes_between_members_as_percent_of_their_mean_size": 3.4}, "RPBE against r²SCAN": {"on_each_member's_sign": {"agree": 4, "disagree": 0}, "on_each_pair's_order": {"agree": 6, "disagree": 0}, "mean_difference": -0.587, "mean_absolute_difference_as_percent_of_the_mean_size": 3.5, "mean_absolute_difference_in_changes_between_members_as_percent_of_their_mean_size": 2.3}, "LAK against r²SCAN": {"on_each_member's_sign": {"agree": 4, "disagree": 0}, "on_each_pair's_order": {"agree": 6, "disagree": 0}, "mean_difference": 0.0825, "mean_absolute_difference_as_percent_of_the_mean_size": 0.8, "mean_absolute_difference_in_changes_between_members_as_percent_of_their_mean_size": 3.6}}}]}